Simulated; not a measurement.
{"formula": "Ga2Se3", "space_group": "Cc", "property": "relaxed structure and ground state", "method": {"name": "SCAN", "program": "VASP 6.6.1", "in_general": "The crystal is relaxed with density functional theory in VASP, a plane-wave PAW code, using SCAN, a meta-GGA functional, with spin. DFT starts from a learned potential's guess (PET-MAD or PET-OMat) where that lies near the starting structure, and from the starting structure too where the guess goes far. A few collinear magnetic orders are tried wherever a moment survives, and the relaxation keeps the starting symmetry unless such an order lowers it. All this is at 0 K, for perfectly ordered crystals, without zero-point energy, spin–orbit coupling, a Hubbard U or long-range dispersion forces. VASP gives the energies, forces and stresses, and our own optimiser moves the atoms and the cell, with the stress corrected for the finite cutoff."}, "structure": {"cell": {"a": 6.717, "b": 11.789, "c": 6.682, "beta": 108.61}, "sites": [["Ga", "4a", 0, 0.0852, 0], ["Ga", "4a", 0.0329, 0.252, 0.5044], ["Se", "4a", 0.1337, 0.4155, 0.3616], ["Se", "4a", 0.1455, 0.2573, 0.8909], ["Se", "4a", 0.1627, 0.0784, 0.3852]], "relaxed_in": "SCAN", "starting_structure": "a measured one from the Crystallography Open Database", "before_relaxation": {"space_group": "Cc", "cell": {"a": 6.66, "b": 11.65, "c": 6.66, "beta": 108.12}, "sites": [["Ga", "4a", 0, 0.0798, 0], ["Ga", "4a", 0.0301, 0.2568, 0.5033], ["Se", "4a", 0.1312, 0.4207, 0.3632], ["Se", "4a", 0.1411, 0.2572, 0.8927], ["Se", "4a", 0.1678, 0.0818, 0.3884]]}}, "values": {"volume_Å3_per_atom": 25.07, "density_g_per_cm3": 4.99, "formation_energy_eV_per_atom": -0.628, "band_gap_eV": 1.52, "least_direct_gap_eV": 1.52, "magnetic_order": "none"}, "measured": ["Measured at an unlisted temperature: a = 6.660 Å, b = 11.650 Å, c = 6.660 Å and β = 108.12° (Acta Crystallographica C 39, 968, 1983; COD 2020137). The relaxed volume is 2.1% larger. In the measured cell, the relaxed fractional coordinates put every atom within 0.07 Å of its measured place."], "notes_on_the_results": {"notes": ["Relaxed Ga₂Se₃: space group Cc, 10 atoms in the primitive cell, 25.07 Å³ per atom, 4.99 g/cm³", "Neighbours: Ga1 has 4 Se (1 at 2.34 and 3 at 2.46 Å) [GaSe₄ tetrahedron, angles 102 to 118°]. Ga2 has 4 Se (1 at 2.34, 2 at 2.45 and 1 at 2.47 Å) [GaSe₄ tetrahedron, angles 105 to 112°]. Se1 has 2 Ga at 2.34 Å (104° apart). Se2 has 3 Ga (1 at 2.45, 1 at 2.46 and 1 at 2.47 Å). Se3 has 3 Ga (1 at 2.45 and 2 at 2.46 Å). The shortest Ga–Ga distance is 3.69 Å.", "Formation energy: −0.628 eV per atom, from α-Ga (space group Cmce) and trigonal Se (space group P3_121).", "Magnetism: no moments survive from a start with parallel spins.", "Band gap (SCAN): 1.52 eV, direct, at Γ."]}, "run_times": {"this_calculation": ["VASP, SCAN single point (10 atoms, 3×3×3 k-mesh, spin-polarised, light settings): 11 min on 4 vCPUs (AMD EPYC).", "VASP, SCAN single point (10 atoms, 100 k-points): 6.8 min on 16 vCPUs (Intel Xeon).", "The learned potential PET-OMat, finite-difference Hessian to precondition DFT's relaxation (10 atoms): 8 s on 4 vCPUs (AMD EPYC).", "VASP, SCAN relaxation (10 atoms, 3×3×3 k-mesh, 3 steps): 6.1 min on 16 vCPUs (AMD EPYC).", "VASP, SCAN single point with band energies (10 atoms, 36 k-points, bands at 73 k-points): 7.8 min on 16 vCPUs (AMD EPYC).", "Together these used 6.3 vCPU-hours."]}}